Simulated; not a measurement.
{"material": "amorphous Ti₄₂Al₂₉Hf₂₉ oxide", "family": "amorphous high-κ oxides", "design": {"base": "Ti", "second": "Al", "second_percent": 29, "third": "Hf", "third_percent": 29, "fourth": null, "fourth_percent": 0, "nitrogen": 0}, "nominal_atomic_percent": {"Al": 10.16, "Hf": 10.16, "O": 64.97, "Ti": 14.71}, "method": "The learned potential PET-MAD-S 1.6 cooled 6 melts of about 98 atoms (starting temperature 3700 to 4400 K) at 82 to 96 K/ps, with its pressure corrected to DFT's, to 45% of their starting temperature, and then to 300 K in a few ps. r²SCAN+rVV10 then relaxed each glass's atoms and volume at 0 K. Springs kept the hot anions from pairing. So fast a quench leaves more disorder than a real glass has, and the composition may really crystallise or unmix. VASP then calculated the cells in r²SCAN+rVV10 at one k-point, without spin. A cell counts as relaxed if no force is over 0.15 eV/Å. A learned potential proposes how the ions follow a strain or a field, and directions in which it slides are pinned. That can leave one cell's modulus a fifth too high. The moduli are Voigt's averages, an upper bound. Neighbours are counted within 1.32 times the cation's usual distance to its three nearest anions, and their means are over the cations. The mean bond length averages each kind of bond's median. The formation energy is from the elements' crystals and molecules, whose runs had their own cutoff and k-meshes, with no correction. The electrons' responses are plain r²SCAN's. The spectrum is of independent electrons on a finer mesh, with the empty bands raised by HSE06's shift. Tauc's line is fitted where α is 30,000 to 200,000 per cm, and no gap is given where it ends well below the cells' lowest transitions. The index is at 633 nm, from ε∞ in a finite field, with that spectrum's dispersion.", "check_against_measurements": {"summary": "Against measurements on dense films and bulk glasses of oxides and oxynitrides, this method's mean error, and its root-mean-square error in a change, were: density 1% low and 5% (45 cases); Young's modulus 18% low and 21% (29 cases); index 1% high and 3% (34 cases); dielectric constant κ 3% low and 37% (76 cases); Tauc gap 13% low and 23% (31 cases, and 1 with no value). Over amorphous materials of all sorts, they were 1% high and 2% for 50 bond lengths, and 1% high and 13% for 53 coordination numbers. No formation energy or thermal conductivity was compared.", "properties": {"density": {"bar": "met", "least_change_taken_as_resolved": "12%"}, "Young's modulus": {"bar": "missed, with an error in a change of 21% (23% among films), against a bar of 11% and 64% for predicting no change", "least_change_taken_as_resolved": "26%"}, "refractive index": {"bar": "missed, with an error in a change of 4.1% among films, against a bar of 3.5% and 19% for predicting no change", "least_change_taken_as_resolved": "7%"}, "dielectric constant κ": {"bar": "missed, with an error in a change of 37% (45% among films), against a bar of 15% and 90% for predicting no change", "least_change_taken_as_resolved": "57%"}, "Tauc gap": {"bar": "missed, with an error in a change of 23%, against a bar of 9% and 39% for predicting no change", "least_change_taken_as_resolved": "26%"}, "mean bond length": {"bar": "missed, with an error in a change of 2.7% among films, against a bar of 2% and 22% for predicting no change", "least_change_taken_as_resolved": "4%"}, "mean coordination number": {"bar": "missed, with an error in a change of 13% (15% among films), against a bar of 10% and 69% for predicting no change", "least_change_taken_as_resolved": "17%"}}}, "density_g_per_cm3": {"mean": 5.519, "standard_error": 0.037, "cells": 6}, "youngs_modulus_gpa": {"mean": 142.487, "standard_error": 2.803, "cells": 5}, "refractive_index": {"mean": 2.115, "standard_error": 0.019, "cells": 4}, "static_dielectric_constant": {"mean": 18.594, "standard_error": 1.187, "cells": 4}, "tauc_gap_ev": {"mean": 4.4, "standard_error": 0.047, "cells": 4}, "mean_coordination": {"mean": 5.614, "standard_error": 0.031, "cells": 6}, "mean_bond_length_angstrom": {"mean": 1.969, "standard_error": 0.003, "cells": 6}, "formation_energy_ev_per_atom": {"mean": -3.398, "standard_error": 0.004, "cells": 6}, "reuss_lower_bound_on_youngs_modulus_gpa": 127.924, "neighbours": {"Al": {"O": {"number": 4.733, "median_distance_angstrom": 1.819}}, "Hf": {"O": {"number": 6.733, "median_distance_angstrom": 2.122}}, "O": {"Al": {"number": 0.74, "median_distance_angstrom": 1.819}, "Hf": {"number": 1.052, "median_distance_angstrom": 2.122}, "Ti": {"number": 1.234, "median_distance_angstrom": 1.929}}, "Ti": {"O": {"number": 5.448, "median_distance_angstrom": 1.929}}}, "spectrum": {"note": "Near and below the gap it includes the defect states that so fast a quench leaves.", "photon_energy_ev": [3.4, 3.9, 4.4, 4.9, 5.4, 5.9, 6.4, 6.9, 7.4], "epsilon_2": [0.0, 0.0, 0.034, 0.718, 2.356, 3.689, 4.036, 3.751, 4.059]}, "notes_on_the_results": {"remarks": ["Cell 2 gave no elastic constants. They came out unstable, which this method's noise can cause.", "HSE06's highest filled and lowest empty levels at Γ, which may be a defect's, lie 4.10, 4.22, 4.27, 4.52 eV apart in the cells. It puts the six levels on each side of the gap 1.25 eV further apart, on average, than r²SCAN does.", "Tauc's line is fitted to the cells' mean r²SCAN spectrum of independent electrons, raised by that much, where α is 30,000 to 200,000 cm⁻¹. α first reaches 10,000 cm⁻¹ at 4.55 eV and 100,000 cm⁻¹ at 5.05 eV.", "The cells' own indices are 2.131, 2.064, 2.155, 2.110, and those cells' mean density is 5.527 g/cm³."]}, "run_times": ["melt and quench on the learned potential PET-MAD-S 1.6 (with VASP's single points, to correct its pressure), 6 runs (97 to 100 atoms): 5,491 to 8,032 s each on 4 vCPUs (AMD EPYC, Intel Xeon).", "r²SCAN+rVV10 relaxation in VASP, 6 runs (97 to 100 atoms): 359 to 1,849 s each on 16 vCPUs (AMD EPYC, Intel Xeon).", "r²SCAN response to a field in VASP, 4 runs (97 to 100 atoms): 943 to 2,011 s each on 16 vCPUs (AMD EPYC, Intel Xeon).", "r²SCAN+rVV10 force constants in VASP, 4 runs (97 to 100 atoms): 540 to 2,968 s each on 16 vCPUs (AMD EPYC, Intel Xeon).", "r²SCAN+rVV10 elastic constants in VASP, 5 runs (97 to 100 atoms): 1,255 to 1,951 s each on 16 vCPUs (AMD EPYC, Intel Xeon).", "HSE06 levels in VASP, 4 runs (97 to 100 atoms): 185 to 279 s each on 16 vCPUs (AMD EPYC, Intel Xeon).", "r²SCAN optical spectrum in VASP, 4 runs (97 to 100 atoms): 516 to 1,035 s each on 16 vCPUs (AMD EPYC, Intel Xeon).", "r²SCAN+rVV10 elastic constants in VASP, with no result: 1,637 s on 16 vCPUs (AMD EPYC)."]}